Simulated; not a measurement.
{"formula": "AlAs", "space_group": "F-43m", "property": "a dopant's or impurity's charge states, levels and formation energy", "of": {"defect": "interstitial K"}, "series": ["Guests between the atoms in AlAs (F-43m)", "K between the atoms in different crystals"], "results": {"r²SCAN": {"method": {"name": "r²SCAN supercell at one k-point, searched from several starting structures in PBEsol, corrected for its size, and set against HSE06's band edges, with the energies of the states that are stable or nearly so from a larger supercell of 128 atoms", "program": "VASP 6.6.1 for the supercells and the alignment of the band edges, and our DFT code for the host's permittivities, gap in HSE06 and competing phases, with our own scripts for the search, the relaxations and the size correction", "known_error": "As it's run here, against 10 measured levels of interstitials (all in Si or Ge), this method was 0.08 eV off on average, or 7% of the gap (18% at worst), where guessing mid-gap is 27% off. Any that it didn't find in the gap (2) count as at its edge. That passed our mark. The tests of the method as it's run here weren't blind: the calculation, and our rules for which values count, were refined after results on those cases had been seen, though nothing was fitted to them. Formation energies were checked only for 8 interstitial 3d metals in Si, and were 0.43 eV (16%) from measured ones on average, and mostly too low.", "formation_energies": "They are VASP's, all raised by 0.01 eV, which is our DFT code's difference from it on single points at a charge of +1, each with its own elements. That is because VASP's PAW files here are lighter."}, "values": {"host_band_gap_in_HSE06_eV": 2.09, "stable_charges": [1, 0], "transition_levels": [{"charges": "+1/0", "rests_on": "a hydrogen-like model with r²SCAN's band mass", "above_valence_band_eV": 2.05, "below_conduction_band_eV": 0.04, "kind": "shallow donor"}], "formation_energy_with_fermi_level_at_valence_band_top_eV": {"+1": 2.34, "0": 4.39}, "formation_energy_with_fermi_level_in_mid_gap_eV": 3.39, "growth_for_these_energies": {"favours_the_defect": "most", "chemical_potentials_from_elements_at_0_K_eV": {"K": -0.69}, "in_equilibrium_with": ["elemental Al", "solid K₃Al₂As₃ from the Materials Project"]}}, "bader_charges": {"method": "Bader's partition of r²SCAN's density in our DFT code, on VASP's structures and spins, in units of e. They are usually much smaller than formal charges.", "by_the_cell's_charge": {"+1": {"guest": 0.57, "nearest_neighbours": [{"element": "Al", "count": 4, "mean_charge": 2.02, "in_the_perfect_crystal": 2.11}, {"element": "As", "count": 6, "mean_charge": -2.04, "in_the_perfect_crystal": -2.11}]}}}, "second_code": {"method": "Our DFT code repeated the stable states in r²SCAN as single points on VASP's structures and spins, with its own PAW files and its own energies of the elements. It then searched each for a lower electronic state, with the spin free and the atoms held. The structures, the band edges, any change in a larger supercell and any hydrogen-like estimate are taken from the first calculation, so those aren't checked.", "formation_energy_from_the_elements_in_mid_gap": {"VASP_eV": 2.69, "dft_eV": 2.7, "difference_as_percent": 0.4}, "search_by_charge": {"+1": "It found no state more than 0.05 eV lower."}}}, "HSE06": {"method": {"name": "HSE06 supercell at one k-point, with the atoms relaxed from where r²SCAN left them after a search in PBEsol, and corrected for its size, with r²SCAN's changes of energy in a larger supercell of 128 atoms", "program": "Our DFT code, after the semilocal runs in VASP 6.6.1, with our own scripts for the search, the relaxations and the size correction", "known_error": "As it's run here, against 9 measured levels of interstitials (all in Si or Ge), this method was 0.13 eV off on average, or 12% of the gap (28% at worst), where guessing mid-gap is 26% off. Any that it didn't find in the gap (2) count as at its edge. That missed our pass mark, since it lacked over a fifth of the levels. It gave no value for 1 more. The tests of the method as it's run here weren't blind: the calculation, and our rules for which values count, were refined after results on those cases had been seen, though nothing was fitted to them."}, "values": {"host_band_gap_eV": 2.09, "stable_charges": [1, 0], "transition_levels": [{"charges": "+1/0", "rests_on": "a hydrogen-like model with r²SCAN's band mass", "above_valence_band_eV": 2.05, "below_conduction_band_eV": 0.04, "kind": "shallow donor"}]}}, "DD-RSH-CAM": {"method": {"name": "DD-RSH-CAM supercell at one k-point, with the atoms relaxed from where r²SCAN left them after a search in PBEsol, and corrected for its size, with r²SCAN's changes of energy in a larger supercell of 128 atoms", "program": "Our DFT code, after the semilocal runs in VASP 6.6.1, with our own scripts for the search, the relaxations and the size correction", "known_error": "As it's run here, against 9 measured levels of interstitials (all in Si or Ge), this method was 0.23 eV off on average, or 20% of the gap (54% at worst), and mostly too high, where guessing mid-gap is 26% off. Any that it didn't find in the gap (2) count as at its edge. That missed our pass mark, since it lacked over a fifth of the levels. It gave no value for 1 more. The tests of the method as it's run here weren't blind: the calculation, and our rules for which values count, were refined after results on those cases had been seen, though nothing was fitted to them."}, "values": {"host_band_gap_eV": 2.23, "stable_charges": [1, 0], "transition_levels": [{"charges": "+1/0", "rests_on": "a hydrogen-like model with r²SCAN's band mass", "above_valence_band_eV": 2.19, "below_conduction_band_eV": 0.04, "kind": "shallow donor"}]}}}, "agreement": "The functionals r²SCAN, HSE06 and DD-RSH-CAM agree that this defect can turn positive (a donor level), and that it is stable at a charge of +1 and 0. A level counts here however deep it is, and needn't dope the crystal. The one level that can be compared is (+1/0): r²SCAN, HSE06 and DD-RSH-CAM make it shallow by the same hydrogen-like model, and differ by under 1% of the gap. These results aren't independent: the hybrids start from r²SCAN's structures and spins, or from each other's, and try no other charge, and r²SCAN takes HSE06's band edges.", "formation_energy_from_the_elements_in_mid_gap": {"about": "The guest comes from its element at 0 K, and any atom that it replaces returns to its own, so no compound limits their chemical potentials. The Fermi level is in the middle of HSE06's gap, and each method has its own lowest charge there. The elements have r²SCAN's structures and magnetic orders in each method, but for weak moments and moves worth under 0.05 eV, and any change that r²SCAN found in a larger supercell is added in each. Unless it's noted otherwise, the r²SCAN and rev-vdW-DF2 values are VASP's, shifted by our DFT code's difference from it on single points in r²SCAN. The HSE06 value comes from the same code and supercells as its levels, with no dispersion forces. The rev-vdW-DF2 value comes from single points in VASP on r²SCAN's structures and spins, at each charge within 0.5 eV of the lowest in r²SCAN. HSE06's and rev-vdW-DF2's formation energies haven't been checked against measurements.", "r²SCAN": {"program": "VASP, shifted towards our DFT code", "charge": 1, "energy_eV": 2.7}, "HSE06": {"program": "our DFT code", "charge": 1, "energy_eV": 2.82, "by_charge_with_fermi_level_at_valence_band_top_eV": {"+1": 1.78}}, "rev-vdW-DF2": {"program": "VASP, shifted towards our DFT code", "charge": 1, "energy_eV": 2.53}, "agreement": {"on_the_sign": "they agree", "spread_eV": 0.29, "spread_as_percent_of_the_mean_size": 11}}, "explaining_quantities": {"about": "These are for the first supercell, and the charges that came out stable, except those whose energy is only an estimate. Each functional relaxes from the last one's structure, and stops once it's predicted to gain under 8 meV more (16 in r²SCAN, after its first step), so distances may be a few hundredths of an Å off its own minimum, or still the last one's. One k-point can split bonds that should be equal, by as much as 6% for a soft centre in a narrow gap, and so a splitting of that size doesn't show a real distortion. A guest's move off its site may be false too. Orbitals are Kohn–Sham ones at the supercell's one k-point, which misses the band edges, and count from that functional's own valence-band top with no correction for the cell's charge, so they aren't transition levels. The nearest atoms needn't all be bonded.", "host_band_edges_on_r²SCAN's_structure_with_the_mean_potentials_aligned": {"r²SCAN": {"valence_band_top_eV": 0.0, "conduction_band_bottom_eV": 1.81}, "HSE06": {"valence_band_top_eV": -0.24, "conduction_band_bottom_eV": 1.85}}, "host_static_permittivity_in_r²SCAN_principal_values": [10.2, 10.2, 10.2], "r²SCAN": {"moments_and_shares": "within VASP's atomic spheres", "by_charge": {"+1": {"nearest_atoms_Å": {"Al": [2.69, 2.69, 2.69, 2.69], "As": [2.91, 2.91, 2.91, 2.91, 2.91, 2.92]}, "largest_move_of_a_host_atom_Å": 0.24, "the_cell's_moment_μB": 0, "highest_filled_orbital": {"eV": -0.11, "percent_on_the_guest": 0}, "lowest_empty_orbital": {"eV": 2.28, "percent_on_the_guest": 4}}}}, "HSE06": {"moments_and_shares": "Hirshfeld's and Voronoi's, in our DFT code", "by_charge": {"+1": {"nearest_atoms_Å": {"Al": [2.7, 2.7, 2.71, 2.71], "As": [2.89, 2.89, 2.89, 2.9, 2.9, 2.9]}, "largest_move_of_a_host_atom_Å": 0.25, "the_cell's_moment_μB": 0, "highest_filled_orbital": {"eV": -0.17, "percent_on_the_guest": 0}, "lowest_empty_orbital": {"eV": 2.58, "percent_on_the_guest": 1}}}}, "DD-RSH-CAM": {"moments_and_shares": "Hirshfeld's and Voronoi's, in our DFT code", "by_charge": {"+1": {"nearest_atoms_Å": {"Al": [2.7, 2.7, 2.7, 2.7], "As": [2.89, 2.89, 2.89, 2.9, 2.9, 2.9]}, "largest_move_of_a_host_atom_Å": 0.25, "the_cell's_moment_μB": 0, "highest_filled_orbital": {"eV": -0.17, "percent_on_the_guest": 0}, "lowest_empty_orbital": {"eV": 2.72, "percent_on_the_guest": 1}}}}}, "structure": {"host": {"relaxed_in": "r²SCAN", "relaxed_by": "our DFT code", "cell": {"a": 5.679}, "sites": [["Al", "4a", 0, 0, 0], ["As", "4c", 0.25, 0.25, 0.25]], "starting_structure": "a measured one from the Crystallography Open Database"}, "defect_in_r²SCAN": {"supercell_vectors_Å": [[-8.518, 0.0, 8.518], [0.0, 8.518, 8.518], [-8.518, 8.518, 0.0]], "the_16_nearest_atoms_from_the_guest_by_charge_Å": {"+1": [["Al", -1.55, -1.56, 1.55], ["Al", 1.55, -1.56, -1.55], ["Al", 1.56, 1.55, 1.56], ["Al", -1.56, 1.55, -1.55], ["As", 0.0, -0.01, -2.91], ["As", 0.0, 2.91, 0.0], ["As", -2.91, -0.01, 0.0], ["As", 2.91, -0.01, 0.0], ["As", 0.0, -2.91, 0.0], ["As", 0.0, -0.01, 2.92], ["Al", -1.43, 4.27, 1.44], ["Al", 1.43, 4.27, -1.43], ["Al", 1.43, 1.42, -4.28], ["Al", 4.28, 1.42, -1.43], ["Al", -1.43, 1.42, 4.28], ["Al", -4.28, 1.42, 1.44]]}}}, "notes": {"on all the methods": ["Charges from +1 to −1 were calculated, in a supercell of 54 atoms whose images lie 12.0 Å apart. There, at one mean-value k-point, away from Γ, VASP relaxed 33 defect structures with PBEsol, and then, with r²SCAN, the best at each charge that the defect held. A relaxation stops, often at its first step in the second functional, once it is predicted to gain under 4 meV more in the first or 8 meV in the second (16 after its first step), and that gain is counted. One that runs out of steps may have up to 50 meV left. The size correction (after Kumagai and Oba) uses a static permittivity of 10.3. Of the structures in PBEsol, 24 began from random places, at a charge of +1. An earlier best structure at each such charge was also relaxed further in PBEsol, towards a tolerance of 0.2 meV. Where PBEsol left other forms near the best there, the lowest few were relaxed in r²SCAN too. That stage found no clearly lower state that is counted.", "Only its likeliest places and some random ones were calculated, so a lower one may have been missed.", "A guest that takes a host atom's site, and leaves that atom between the others, can count as this defect too, but the search often misses such forms. The values aren't compared with those of the two as separate defects, which may cost less.", "Only the nearest neighbours are listed, so longer bonds may be left out.", "Every value leaves out spin–orbit coupling, which in r²SCAN narrows the host's gap by 0.09 eV (5%).", "The host was relaxed with its symmetry kept. On a coarser k-mesh that both codes took, VASP's gap with the supercell's PAW files differs from our DFT code's in HSE06 by +0.011 eV (+0.5%), and in DD-RSH-CAM by +0.055 eV (+2.5%). The conduction-band bottom is set by our DFT code's gap, so depths below it from VASP's cells would change by as much against VASP's own.", "DD-RSH-CAM's share of exact exchange comes from the electronic permittivity in r²SCAN, and wasn't made self-consistent. Fitted to the screening in the random-phase approximation on r²SCAN's bands, its inverse range is 1.19 Å⁻¹.", "The search can still miss a lower structure. In 91 settled defects of a random sample, twelve further random starting structures at each charge that they held lowered the least energy at some Fermi level by over 0.1 eV in 11, in r²SCAN's first supercell. The median of those falls was 0.4 eV (17% of the gap), and the largest 1.9 eV. Counting unstable charges too, 27 of 424 states fell by over 0.1 eV. This record's search had one more round than was tested there, and how often that still misses a structure wasn't measured.", "To scale any error here, 0.1 eV is 4.8% of this crystal's gap in HSE06. The tests and other runs of ours that the methods' notes cite mostly used earlier builds of the programs."], "on r²SCAN": ["Aligned by the mean electrostatic potential, HSE06's valence-band top lies 0.24 eV below r²SCAN's, and its conduction-band bottom 0.05 eV above r²SCAN's, whose gap is 1.81 eV with the supercell's settings. Unless it is said below, a deep level stays put while those edges move, so its depth changes by that edge's shift.", "With r²SCAN, VASP also relaxed the states that are stable or nearly so in a larger supercell, of 128 atoms whose images lie 16.1 Å apart, and corrected them likewise. That changed their energies by −0.09 eV at +1. The results include those changes, while the structures are the first cell's. Any other charge takes the change of the nearest one that was repeated. Counting from the valence-band top, the first cell alone gave (+1/0) shallow, about 0.042 eV from the conduction-band bottom by a hydrogen-like model.", "The level (+1/0) is shallow: no deeper state of its electron was found by a search that began in PBEsol, and a hydrogen-like model with a calculated band mass of 0.33 free-electron masses binds it by roughly 0.042 eV.", "At a charge of +1, it has 4 Al at 2.69 Å and 6 As at 2.91 Å.", "From its element at 0 K, whatever else that would form, it costs 0.69 eV less.", "The chemical potentials rest on energies at 0 K in r²SCAN, by our DFT code, of the elements, the host and any competing phases, each relaxed within its symmetry and searched for lower magnetic states in small cells. Those phases were picked from lists of known and predicted crystals by earlier calculations and learned potentials' estimates, so one may have been missed. Unmeasured cells that seem to be only the host with a little of the guest weren't counted."], "on HSE06": ["Our DFT code then relaxed the perfect cell and two of the defect's structures in HSE06, on the same lattice. The perfect cell's atoms hardly moved. The valence-band top is the perfect cell's highest level, moved by HSE06's step from its k-point to the true top, and the gap of 2.1 eV is HSE06's by our DFT code.", "At each structure's end our DFT code searched for a lower electronic state, with the net spin free. The atoms were held in that search, so it can miss a state that is lower only once they have moved. For the states that count it found none more than 0.03 eV lower.", "With r²SCAN, VASP also relaxed the states that are stable or nearly so in a larger supercell, of 128 atoms whose images lie 16.1 Å apart, and corrected them likewise. That changed their energies by −0.09 eV at +1. HSE06 wasn't run in that cell, and its energies at those charges are given the same changes. Any other charge takes the change of the nearest one that was repeated.", "As the Fermi level rises through the gap, the defect's charge goes from +1 to 0. (+1/0) is shallow: no deeper state of its electron was found, and a hydrogen-like model with a calculated band mass of 0.33 free-electron masses binds it by roughly 0.042 eV. No negative state was found to be stable in the gap.", "Counting from the valence-band top, the study from r²SCAN's energies, in the same gap, has (+1/0) shallow, about 0.042 eV from the conduction-band bottom by a hydrogen-like model.", "At a charge of +1, it has 4 Al at 2.70 Å and 6 As at 2.90 Å.", "In HSE06 some of the charge is in a band at a charge of 0, so that state is left out.", "The defect's own relaxation in HSE06 gained 0.01 eV at +1.", "These further numbers aren't settled. A state at a charge of 0 isn't counted, since some of the charge is in a band. If it is counted, then by HSE06's own states, at +1 and 0, (+1/0) lies 0.22 eV inside the conduction band. The energy of so spread an electron depends on the cell. At its one k-point, the perfect crystal's lowest empty level lies 0.57 eV above the conduction-band bottom, and the electron gains up to 0.11 eV by exchange with itself.", "A shallow level's depth isn't the hybrid's own, since the model takes the mass and permittivity that the study in r²SCAN used."], "on DD-RSH-CAM": ["Our DFT code then relaxed the perfect cell and two of the defect's structures in DD-RSH-CAM, on the same lattice. The perfect cell's atoms hardly moved. The valence-band top is the perfect cell's highest level, moved by DD-RSH-CAM's step from its k-point to the true top, and the gap of 2.2 eV is DD-RSH-CAM's by our DFT code. DD-RSH-CAM's share of exact exchange falls from 100% at short range to 12% at long range, which is the inverse of the crystal's electronic permittivity, and is half way between at 0.4 Å.", "At each structure's end our DFT code searched for a lower electronic state, with the net spin free. The atoms were held in that search, so it can miss a state that is lower only once they have moved. For the states that count it found none more than 0.03 eV lower.", "With r²SCAN, VASP also relaxed the states that are stable or nearly so in a larger supercell, of 128 atoms whose images lie 16.1 Å apart, and corrected them likewise. That changed their energies by −0.09 eV at +1. DD-RSH-CAM wasn't run in that cell, and its energies at those charges are given the same changes. Any other charge takes the change of the nearest one that was repeated.", "As the Fermi level rises through the gap, the defect's charge goes from +1 to 0. (+1/0) is shallow: no deeper state of its electron was found, and a hydrogen-like model with a calculated band mass of 0.33 free-electron masses binds it by roughly 0.042 eV. No negative state was found to be stable in the gap.", "Counting from the valence-band top, the study from r²SCAN's energies, in HSE06's gap of 2.1 eV, has (+1/0) shallow, about 0.042 eV from the conduction-band bottom by a hydrogen-like model.", "At a charge of +1, it has 4 Al at 2.70 Å and 6 As at 2.90 Å.", "In DD-RSH-CAM some of the charge is in a band at a charge of 0, so that state is left out.", "The defect's own relaxation in DD-RSH-CAM gained 0.01 eV at +1.", "These further numbers aren't settled. A state at a charge of 0 isn't counted, since some of the charge is in a band. If it is counted, then by DD-RSH-CAM's own states, at +1 and 0, (+1/0) lies 0.11 eV inside the conduction band. The energy of so spread an electron depends on the cell. At its one k-point, the perfect crystal's lowest empty level lies 0.56 eV above the conduction-band bottom, and the electron gains up to 0.21 eV by exchange with itself.", "A shallow level's depth isn't the hybrid's own, since the model takes the mass and permittivity that the study in r²SCAN used."]}, "run_times": ["HSE06 single point, with a search for lower states, in our DFT code (54 atoms): 133 s on 8 vCPUs (AMD EPYC).", "HSE06 relaxation, with a search for lower states, in our DFT code, 3 runs (54 to 55 atoms): 56 to 397 s each on 8 vCPUs (AMD EPYC, Intel Xeon).", "HSE06 band edges of the host in our DFT code (2 atoms): 4 s on 16 vCPUs (AMD EPYC).", "DD-RSH-CAM single point, with a search for lower states, in our DFT code (54 atoms): 137 s on 8 vCPUs (AMD EPYC).", "DD-RSH-CAM relaxation, with a search for lower states, in our DFT code, 3 runs (54 to 55 atoms): 70 to 587 s each on 8 vCPUs (AMD EPYC, Intel Xeon).", "DD-RSH-CAM band edges of the host in our DFT code (2 atoms): 8 s on 16 vCPUs (AMD EPYC).", "HSE06 single point of a reference in our DFT code (1 atoms): 9 s on 8 vCPUs (AMD EPYC).", "r²SCAN single point, with a search for lower states, in our DFT code, 2 runs (54 to 55 atoms): 31 to 41 s each on 8 vCPUs (AMD EPYC).", "r²SCAN single point of a reference in our DFT code (1 atoms): 6 s on 8 vCPUs (Intel Xeon)."]}